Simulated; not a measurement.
{"material": "amorphous Si₆₆Al₁₄Ti₁₂B₈ oxide", "family": "silicate glasses and oxynitrides", "design": {"base": "Si", "second": "Al", "second_percent": 14, "third": "B", "third_percent": 8, "fourth": "Ti", "fourth_percent": 12, "nitrogen": 0}, "nominal_atomic_percent": {"Al": 4.84, "B": 2.77, "O": 65.4, "Si": 22.84, "Ti": 4.15}, "method": "One cell of this glass, which learned potentials quenched from the melt and DFT then relaxed. One cell's values scatter about the glass's. Springs kept the hot anions from pairing. So fast a quench leaves more disorder than a real glass has, and the composition may really crystallise or unmix. VASP then calculated the cells in r²SCAN+rVV10 at one k-point, without spin. A cell counts as relaxed if no force is over 0.15 eV/Å. A learned potential proposes how the ions follow a strain or a field, and directions in which it slides are pinned. That can leave one cell's modulus a fifth too high. The moduli are Voigt's averages, an upper bound. Neighbours are counted within 1.32 times the cation's usual distance to its three nearest anions, and their means are over the cations. The mean bond length averages each kind of bond's median. The formation energy is from the elements' crystals and molecules, whose runs had their own cutoff and k-meshes, with no correction. The electrons' responses are plain r²SCAN's. The spectrum is of independent electrons on a finer mesh, with the empty bands raised by HSE06's shift. Tauc's line is fitted where α is 30,000 to 100,000 per cm, and no gap is given where it ends well below the cells' lowest transitions. The index is at 633 nm, from ε∞ in a finite field, with that spectrum's dispersion.", "check_against_measurements": {"summary": "Against measurements on dense films and bulk glasses of oxides and oxynitrides, this method's mean error, and its root-mean-square error in a change, were: density 1% low and 5% (45 cases); Young's modulus 18% low and 21% (29 cases); index 1% high and 3% (34 cases); dielectric constant κ 3% low and 37% (76 cases); Tauc gap 13% low and 23% (31 cases, and 1 with no value). Over amorphous materials of all sorts, they were 1% high and 2% for 50 bond lengths, and 1% high and 13% for 53 coordination numbers. No formation energy or thermal conductivity was compared.", "properties": {"density": {"bar": "met", "least_change_taken_as_resolved": "12%"}, "Young's modulus": {"bar": "missed, with an error in a change of 21% (23% among films), against a bar of 11% and 64% for predicting no change", "least_change_taken_as_resolved": "26%"}, "refractive index": {"bar": "missed, with an error in a change of 4.1% among films, against a bar of 3.5% and 19% for predicting no change", "least_change_taken_as_resolved": "7%"}, "dielectric constant κ": {"bar": "missed, with an error in a change of 37% (45% among films), against a bar of 15% and 90% for predicting no change", "least_change_taken_as_resolved": "45%"}, "Tauc gap": {"bar": "missed, with an error in a change of 23%, against a bar of 9% and 39% for predicting no change", "least_change_taken_as_resolved": "26%"}, "mean bond length": {"bar": "missed, with an error in a change of 2.7% among films, against a bar of 2% and 22% for predicting no change", "least_change_taken_as_resolved": "4%"}, "mean coordination number": {"bar": "missed, with an error in a change of 13% (15% among films), against a bar of 10% and 69% for predicting no change", "least_change_taken_as_resolved": "17%"}}}, "atoms_in_the_cell": {"Al": 5, "B": 3, "O": 66, "Si": 23, "Ti": 4}, "density_g_per_cm3": 2.402, "youngs_modulus_gpa": 70.948, "mean_coordination": 4.0, "mean_bond_length_angstrom": 1.65, "formation_energy_ev_per_atom": -2.984, "static_dielectric_constant": 4.875, "refractive_index": 1.564, "tauc_gap_ev": 4.704, "bulk_modulus_gpa": 41.927, "shear_modulus_gpa": 29.125, "electronic_dielectric_constant": 2.404, "hse06_gap_between_levels_at_gamma_ev": 4.633, "failures": [], "structure_from_the_learned_potential": {"cubic_cell_side_angstrom": 11.255, "positions_angstrom": {"Al": [[9.159, 7.529, 2.635], [5.968, 2.434, 6.537], [10.009, 4.199, 2.249], [0.739, 1.528, 6.553], [8.85, 8.939, 0.269]], "B": [[6.456, 4.727, 8.377], [6.936, 6.63, 1.681], [8.46, 0.386, 10.656]], "O": [[5.268, 9.638, 11.107], [8.82, 1.489, 5.151], [2.759, 9.806, 5.146], [6.938, 1.22, 3.337], [6.479, 3.673, 7.547], [9.419, 5.821, 2.884], [10.591, 3.278, 9.055], [0.864, 7.476, 9.136], [9.078, 1.4, 9.984], [7.058, 0.354, 10.614], [5.466, 7.131, 10.351], [2.323, 1.533, 2.621], [10.612, 4.837, 5.294], [3.073, 4.246, 2.53], [8.448, 10.684, 8.182], [1.158, 9.951, 9.675], [6.453, 5.623, 0.923], [2.488, 0.013, 0.26], [0.506, 2.498, 5.175], [6.473, 6.012, 7.927], [4.637, 8.795, 3.755], [6.373, 4.592, 9.741], [3.187, 8.341, 10.066], [0.416, 8.632, 5.922], [2.852, 6.833, 3.313], [7.894, 7.572, 1.274], [4.559, 0.167, 3.898], [10.253, 4.272, 0.534], [1.046, 11.092, 6.549], [5.125, 10.209, 6.127], [6.622, 6.743, 3.005], [6.188, 7.056, 5.528], [4.777, 2.289, 2.366], [2.036, 4.77, 4.834], [0.217, 11.048, 1.574], [4.629, 1.391, 7.411], [7.454, 4.954, 4.665], [6.871, 0.857, 6.777], [2.412, 8.976, 7.59], [3.694, 3.154, 9.199], [9.357, 10.08, 5.826], [9.565, 7.819, 4.377], [2.483, 9.417, 2.435], [8.912, 3.009, 2.893], [9.591, 9.114, 1.974], [4.129, 5.023, 10.993], [7.225, 8.473, 7.446], [9.23, 0.377, 2.806], [2.961, 0.553, 9.113], [4.703, 5.277, 4.292], [4.172, 7.785, 1.286], [10.155, 7.993, 10.936], [0.296, 4.015, 3.004], [10.161, 5.888, 9.396], [11.021, 9.988, 3.86], [2.039, 2.309, 7.376], [8.632, 6.488, 6.486], [7.578, 9.076, 9.983], [5.645, 10.48, 8.678], [9.69, 8.33, 8.425], [5.341, 2.493, 4.966], [3.005, 2.762, 0.417], [10.375, 1.266, 7.558], [0.499, 1.14, 9.934], [1.624, 4.548, 10.289], [9.113, 10.668, 0.044]], "Si": [[5.57, 11.226, 7.275], [10.435, 1.705, 9.184], [6.176, 5.921, 4.36], [4.293, 10.057, 4.725], [8.496, 1.622, 3.534], [8.309, 9.12, 8.438], [1.743, 0.13, 10.089], [1.939, 8.661, 9.105], [5.625, 5.572, 10.782], [3.508, 8.194, 2.716], [3.071, 3.898, 10.525], [10.293, 10.507, 2.505], [7.129, 6.981, 6.837], [3.254, 1.901, 8.284], [10.538, 7.437, 9.494], [6.351, 10.264, 10.115], [10.395, 9.091, 5.05], [3.252, 2.729, 2.013], [5.406, 1.56, 3.659], [0.6, 3.973, 4.567], [3.147, 5.286, 3.762], [4.467, 8.218, 11.017], [1.653, 9.649, 6.313]], "Ti": [[8.889, 0.386, 6.608], [9.154, 5.75, 4.913], [11.029, 4.545, 10.242], [1.967, 11.116, 1.944]]}}, "structure_relaxed_by_dft": {"cubic_cell_side_angstrom": 11.252, "positions_angstrom": {"Al": [[9.155, 7.528, 2.634], [5.978, 2.428, 6.542], [10.012, 4.202, 2.245], [0.723, 1.524, 6.554], [8.852, 8.935, 0.272]], "B": [[6.485, 4.717, 8.378], [6.942, 6.631, 1.682], [8.453, 0.393, 10.666]], "O": [[5.265, 9.635, 11.107], [8.836, 1.482, 5.151], [2.744, 9.821, 5.139], [6.934, 1.24, 3.344], [6.512, 3.659, 7.546], [9.425, 5.821, 2.872], [10.601, 3.283, 9.048], [0.868, 7.464, 9.131], [9.086, 1.406, 9.999], [7.049, 0.365, 10.607], [5.474, 7.122, 10.353], [2.306, 1.539, 2.633], [10.619, 4.842, 5.289], [3.069, 4.247, 2.525], [8.46, 10.7, 8.199], [1.153, 9.941, 9.682], [6.462, 5.619, 0.932], [2.487, 0.015, 0.272], [0.503, 2.494, 5.174], [6.504, 6.007, 7.926], [4.622, 8.788, 3.754], [6.392, 4.587, 9.746], [3.191, 8.333, 10.057], [0.413, 8.618, 5.907], [2.828, 6.832, 3.298], [7.898, 7.58, 1.272], [4.56, 0.167, 3.897], [10.25, 4.271, 0.527], [1.007, 11.083, 6.537], [5.113, 10.199, 6.125], [6.635, 6.755, 3.009], [6.195, 7.058, 5.53], [4.766, 2.287, 2.366], [2.035, 4.765, 4.83], [0.205, 11.066, 1.569], [4.637, 1.389, 7.419], [7.452, 4.953, 4.656], [6.875, 0.843, 6.768], [2.405, 8.99, 7.588], [3.68, 3.147, 9.199], [9.339, 10.063, 5.836], [9.556, 7.817, 4.367], [2.464, 9.414, 2.43], [8.929, 3.006, 2.896], [9.608, 9.101, 1.971], [4.14, 5.011, 10.996], [7.236, 8.482, 7.444], [9.203, 0.362, 2.804], [2.962, 0.54, 9.113], [4.697, 5.299, 4.282], [4.169, 7.781, 1.284], [10.16, 7.999, 10.926], [0.303, 4.007, 2.994], [10.136, 5.891, 9.389], [11.008, 10.002, 3.863], [2.039, 2.283, 7.37], [8.648, 6.496, 6.477], [7.584, 9.08, 9.981], [5.651, 10.469, 8.674], [9.703, 8.345, 8.414], [5.33, 2.493, 4.978], [2.988, 2.758, 0.418], [10.37, 1.267, 7.565], [0.505, 1.147, 9.94], [1.625, 4.562, 10.288], [9.089, 10.666, 0.071]], "Si": [[5.569, 11.214, 7.271], [10.435, 1.71, 9.191], [6.177, 5.927, 4.357], [4.282, 10.056, 4.721], [8.497, 1.62, 3.535], [8.317, 9.131, 8.438], [1.741, 0.123, 10.095], [1.94, 8.654, 9.101], [5.636, 5.56, 10.785], [3.493, 8.193, 2.708], [3.069, 3.897, 10.526], [10.284, 10.506, 2.498], [7.143, 6.986, 6.836], [3.255, 1.89, 8.285], [10.538, 7.436, 9.483], [6.348, 10.264, 10.117], [10.382, 9.088, 5.046], [3.241, 2.725, 2.013], [5.398, 1.567, 3.663], [0.6, 3.968, 4.562], [3.141, 5.289, 3.755], [4.47, 8.21, 11.012], [1.639, 9.647, 6.307]], "Ti": [[8.889, 0.382, 6.61], [9.154, 5.747, 4.907], [11.029, 4.557, 10.232], [1.952, 11.121, 1.953]]}}, "run_times": ["melt and quench on the learned potential PET-MAD-S 1.6 (with VASP's single points, to correct its pressure), 6 runs (99 to 101 atoms): 3,192 to 3,890 s each on 4 vCPUs (Intel Xeon).", "r²SCAN+rVV10 relaxation in VASP, 6 runs (99 to 101 atoms): 365 to 1,786 s each on 16 vCPUs (AMD EPYC, Intel Xeon).", "r²SCAN response to a field in VASP, 4 runs (99 to 101 atoms): 760 to 2,585 s each on 16 vCPUs (AMD EPYC, Intel Xeon).", "r²SCAN+rVV10 force constants in VASP, 4 runs (99 to 101 atoms): 443 to 706 s each on 16 vCPUs (AMD EPYC, Intel Xeon).", "r²SCAN+rVV10 elastic constants in VASP, 6 runs (99 to 101 atoms): 954 to 1,400 s each on 16 vCPUs (AMD EPYC, Intel Xeon).", "HSE06 levels in VASP, 4 runs (99 to 101 atoms): 122 to 220 s each on 16 vCPUs (AMD EPYC, Intel Xeon).", "r²SCAN optical spectrum in VASP, 4 runs (99 to 101 atoms): 680 to 954 s each on 16 vCPUs (AMD EPYC).", "r²SCAN response to a field in VASP (again, by damped steps, as the Born charges had missed their sum rule), 2 runs (101 atoms): 1,017 to 2,738 s each on 16 vCPUs (AMD EPYC, Intel Xeon)."]}